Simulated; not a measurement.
{"formula": "BaAg2O3", "space_group": "Pmmn", "property": "electric field gradients and quadrupole couplings", "method": {"name": "r²SCAN", "program": "dft", "known_error": "In our tests on 74 crystals, 83 quadrupole couplings of various elements lay typically 10% from the measured ones, and within 25% four times in five, though small ones can be far off."}, "notes": ["The gradients are for atoms at rest. Vzz is the tensor's principal value of largest size. A coupling is the size of eQVzz/h, for the isotope's tabulated quadrupole moment Q (Stone, IAEA, INDC(NDS)-0833, 2021). A site's number counts its element's sites in the structure's order."], "caution": "Some of these results are doubtful; see the notes after them.", "structure": {"origin_choice": 2, "cell": {"a": 4.383, "b": 12.164, "c": 3.841}, "sites": [["Ag", "4e", 0.25, 0.5846, 0.0676], ["Ba", "2a", 0.25, 0.25, 0.4161], ["O", "2b", 0.25, 0.75, 0.2016], ["O", "4e", 0.25, 0.0831, 0.9424]], "relaxed_in": "r²SCAN", "starting_structure": "a calculated one from the Alexandria database"}, "values": {"sites": {"Ag": {"Vzz_1e21_V_per_m2": 9.82, "asymmetry": 0.82}, "Ba": {"Vzz_1e21_V_per_m2": -4.59, "asymmetry": 0.49, "isotope": "137Ba", "quadrupole_coupling_size_MHz": 26.2, "highest_NQR_line_MHz": 13.6}, "O1": {"Vzz_1e21_V_per_m2": 13.2, "asymmetry": 0.48, "Vzz_axis": "along b", "isotope": "17O", "quadrupole_coupling_size_MHz": 8.19, "highest_NQR_line_MHz": 2.36}, "O2": {"Vzz_1e21_V_per_m2": -11.6, "asymmetry": 0.87, "Vzz_axis": "at 89° to its shortest bond (to Ag)", "isotope": "17O", "quadrupole_coupling_size_MHz": 7.19, "highest_NQR_line_MHz": 1.94}}}, "ground_state": {"method": "r²SCAN", "program": "dft", "energy_above_hull_meV_per_atom": 74, "magnetic_order": "none"}, "notes_on_the_results": {"notes": ["By Löwdin's projections, O1's p orbital along the axis of Vzz holds 1.49 electrons, and the two across it 1.76 each on average; O2's p orbital along the axis of Vzz holds 1.85 electrons, and the two across it 1.57 each on average. These counts move charge from anions to cations, so they compare only between sites with like neighbours, and to about 0.03 electron. In our tests such counts followed large changes of a gradient, but not always those of about 10%.", "At Ag and Ba, a coarser mesh of k-points may change the gradient by up to a quarter, or by 0.04 × 10²¹ V/m² where it is small.", "Where the asymmetry is near 1, Vzz's sign and axis say little.", "The remaining notes are on the crystal's structure and ground state.", "The crystal's relaxation moved far from the starting structure.", "By the formula's charges, there are holes on its Ag or its anions, which r²SCAN may spread too far. So the real crystal may have moments or a gap, as most other salts with such holes do in our calculations."]}, "run_times": {"this_property": ["r²SCAN single point with electric field gradients (12 atoms, 936 k-points): 12 s on 16 vCPUs (AMD EPYC).", "r²SCAN single point with electric field gradients (12 atoms, 432 k-points): 25 s on 4 vCPUs (AMD EPYC).", "r²SCAN single point (12 atoms, 432 k-points): 32 s on 4 vCPUs (AMD EPYC).", "Together these used 7.0 vCPU-minutes."]}}